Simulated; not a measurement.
{"material": "amorphous SiO₂/largely crystalline HfO₂ with an oxide layer of 50% Be and 50% Ge", "family": "dipole layers between amorphous silica and largely crystalline hafnia", "design": {"dopant": "Be", "codopant": "Ge", "share": 50}, "added_cations_1e14_per_cm2": {"Be": 3.63, "Ge": 3.63}, "method": "Learned potentials made this structure. NEP89 quenched the two films, and PET-MAD relaxed them, and then, with every mass set to 25 u, melted the middle of the stack at 5000 K, held it at 3200 K for 4.5 ps, cooled it to 1400 K in 9 ps and then to 100 K, and relaxed it. r²SCAN at 500 eV (PAW, Γ point, dipole correction) then relaxed it for up to 12 steps, towards 0.12 eV/Å. Atoms tagged 0 stayed where the potentials put them, and those tagged 2 moved as one body. The undoped stacks' and crystalline oxides' values were calculated beforehand in the DFT code, with the same PAW files. A threshold shift is the vacuum step of a blank, which is the same stack with a layer of HfO₂, less this stack's.", "check_against_measurements": "This method missed its check: for six elements, differences between mean shifts were 0.32 V off, where 0.25 was allowed and predicting no change gives 0.44. That supports a large change's direction, and not its size. The other quantities are unchecked. No measured shift was compared for Be. No measured shift was compared for Ge.", "limits": "There is no silicon channel, gate metal or fixed charge, and the layer was put at the interface by hand. The potentials have no explicit long-range electrostatics. PET-MAD's energies favour large dipoles more than r²SCAN's do, so it probably exaggerates differences between layers. The slab's free faces can set its gap. The melt's height is fixed by an assumed volume for each oxide, which the added thickness mostly repeats.", "note": "This is one small glass. Its step scatters from glass to glass by 0.6 to 1.2 V, depending on the layer, so only the mean of many is a prediction. A state's shares are as the DFT code divides it among the atoms, and another division would give other shares.", "zero_of_the_shifts": "The blank only adds HfO₂ to HfO₂, which should shift nothing, yet its vacuum step lies 0.26 ± 0.05 V from that of the stack with no layer, for an unknown cause. So the zero of these shifts is unsure by about that much, and those from the blank were mostly more negative than the measured ones.", "threshold_shift_of_all_cells_V": {"mean": 0.158, "standard_error": 0.072, "cells": 126, "mean_from_the_stack_with_no_layer": 0.423}, "r2SCAN": {"vacuum_step_hafnia_less_silica_eV": -0.755, "slab_gap_eV": 3.976, "highest_filled_state_shares": {"O": 0.95, "Si": 0.0, "Hf": 0.05, "Ge": 0.0, "Be": 0.0}, "lowest_empty_state_shares": {"O": 0.58, "Si": 0.02, "Hf": 0.19, "Ge": 0.2, "Be": 0.0}, "threshold_shift_V": -0.89, "largest_force_left_eV_per_angstrom": 0.094, "dopants": {"Be": {"effective_coordination_number": 3.1, "oxygen_bond_angstrom": 1.57, "share_of_its_oxygens_on_Si": 0.58, "share_of_its_oxygens_on_Hf": 0.42}, "Ge": {"effective_coordination_number": 3.91, "oxygen_bond_angstrom": 1.757, "share_of_its_oxygens_on_Si": 0.2, "share_of_its_oxygens_on_Hf": 0.8}}, "Si_O_Si_bridges": 44, "oxygens_on_one_Si": 8, "O_O_bonds": 0}, "structure_from_the_learned_potentials": {"cell_angstrom": [10.5, 10.5, 29.0], "elements": "O O O O O O Si Si Si O O O Si O Si Si Si Si O O O O O Si O O O Si O O Si O O O Si O O O Si O O Si O O O O O Si Si O Si O O O O O Si O O Si O Si O Si Si Si O O Si O O O O Hf Hf O Hf Hf O O Hf O O O Hf O O O O O O O Hf O Hf O O O O O Hf Hf O O O Hf Hf Hf O Hf O Hf O O O Hf O Hf O O O O O Hf O O O O O Hf O O Hf O Hf O O O Hf O O Hf Hf O O O O Ge O O Be Be Be Ge Be O O Ge O O O O Ge O", "tags": "11001100000011010001100001110101101101101100000100001011100001010101011112222112122221212122212121222122211211112112121221211112221211111111221211111111111111111111", "positions_angstrom": [[0.04, 6.572, 12.857], [3.398, 5.538, 11.068], [2.245, 6.961, 6.282], [9.739, 0.756, 5.496], [0.458, 0.954, 11.471], [7.033, 10.121, 10.641], [4.377, 3.445, 7.064], [8.325, 4.834, 6.844], [2.793, 5.748, 7.211], [3.972, 4.904, 6.431], [1.731, 2.239, 9.134], [9.006, 8.667, 5.823], [4.209, 0.748, 12.177], [3.77, 9.75, 12.791], [6.05, 4.673, 9.072], [7.646, 9.709, 12.125], [5.438, 9.182, 6.9], [8.047, 7.608, 6.62], [8.058, 1.578, 7.266], [3.038, 1.796, 12.233], [3.618, 8.03, 10.723], [2.16, 9.079, 8.033], [0.265, 2.458, 7.072], [9.608, 6.411, 8.855], [4.755, 3.789, 8.624], [7.197, 4.035, 10.067], [2.74, 7.158, 13.059], [0.21, 9.864, 11.56], [3.973, 8.956, 6.225], [9.591, 2.636, 10.109], [6.451, 1.424, 7.144], [7.601, 2.536, 12.083], [3.942, 9.605, 17.818], [10.213, 9.863, 7.703], [9.302, 6.067, 12.008], [1.184, 3.395, 11.583], [1.187, 9.284, 5.625], [5.545, 6.086, 9.731], [6.98, 1.749, 13.385], [9.506, 5.06, 7.957], [9.358, 6.402, 10.428], [3.602, 5.71, 12.688], [5.422, 9.258, 8.543], [1.712, 4.614, 7.682], [3.032, 2.526, 6.95], [6.487, 8.022, 6.494], [5.645, 2.652, 6.432], [3.995, 6.577, 9.984], [9.346, 2.083, 6.406], [3.34, 6.514, 8.523], [2.411, 8.58, 6.497], [6.914, 4.845, 7.691], [6.648, 8.574, 12.723], [8.411, 7.38, 8.229], [0.649, 9.446, 10.109], [9.24, 9.303, 11.911], [0.68, 2.268, 10.488], [0.404, 7.352, 8.626], [8.251, 6.157, 5.907], [1.647, 2.975, 7.705], [6.047, 0.08, 6.34], [2.964, 8.539, 12.132], [5.942, 1.275, 8.677], [8.363, 3.353, 10.959], [10.173, 9.781, 6.082], [5.756, 10.458, 9.643], [8.738, 3.546, 5.922], [4.542, 0.349, 10.625], [0.667, 8.96, 8.647], [5.456, 1.322, 13.003], [1.342, 8.969, 12.405], [7.789, 0.342, 13.257], [5.476, 9.341, 19.872], [2.037, 4.376, 21.972], [9.034, 4.37, 21.978], [0.285, 0.234, 21.68], [0.29, 6.959, 23.073], [7.101, 8.218, 19.284], [4.241, 7.507, 15.828], [7.288, 5.485, 21.693], [9.037, 10.443, 17.423], [7.288, 0.236, 21.687], [5.539, 5.816, 23.504], [0.269, 2.956, 21.489], [3.786, 1.706, 23.073], [7.531, 6.678, 18.0], [2.035, 0.566, 23.49], [5.842, 4.292, 16.6], [5.534, 3.004, 23.458], [2.039, 9.461, 19.88], [2.045, 8.259, 23.436], [3.804, 8.208, 21.485], [0.281, 1.708, 23.072], [2.196, 7.592, 17.77], [3.795, 6.961, 23.073], [1.825, 2.878, 15.976], [9.041, 8.256, 23.45], [0.333, 4.112, 17.759], [2.041, 5.819, 23.496], [2.029, 3.006, 23.439], [5.54, 9.621, 21.969], [0.506, 8.238, 19.392], [9.037, 0.561, 23.498], [3.79, 0.236, 21.678], [5.545, 8.258, 23.448], [7.38, 2.586, 19.369], [5.476, 0.42, 18.249], [5.54, 4.37, 21.981], [9.731, 1.279, 16.226], [5.594, 6.381, 16.747], [1.843, 4.066, 19.849], [2.808, 8.747, 16.267], [5.532, 0.561, 23.496], [3.662, 5.068, 17.702], [2.218, 6.795, 20.001], [7.284, 1.707, 23.08], [2.576, 0.211, 15.931], [9.036, 9.62, 21.971], [6.774, 1.927, 17.473], [9.043, 5.814, 23.502], [3.794, 2.957, 21.492], [5.254, 7.197, 18.6], [3.792, 5.483, 21.688], [10.318, 3.09, 15.86], [7.111, 9.716, 17.894], [5.796, 4.001, 19.348], [8.47, 3.825, 16.686], [9.028, 3.004, 23.456], [7.282, 2.954, 21.495], [2.038, 9.625, 21.965], [8.944, 4.079, 19.692], [0.286, 5.482, 21.687], [3.646, 8.214, 19.384], [9.12, 1.454, 19.037], [0.257, 2.772, 19.361], [10.412, 6.405, 18.921], [9.035, 9.023, 19.665], [9.866, 6.384, 16.276], [1.83, 5.528, 18.518], [6.775, 6.816, 15.202], [0.284, 8.207, 21.487], [7.292, 6.961, 23.08], [9.035, 5.375, 17.829], [7.294, 8.205, 21.49], [4.079, 2.078, 17.656], [5.911, 1.35, 19.847], [1.409, 1.493, 18.389], [6.573, 7.007, 13.505], [10.371, 3.504, 14.024], [5.12, 6.159, 13.001], [7.076, 3.066, 16.211], [2.546, 3.185, 12.474], [1.077, 7.508, 13.488], [4.786, 3.73, 17.928], [0.082, 3.802, 12.624], [9.326, 4.404, 11.844], [8.806, 9.15, 15.782], [10.114, 8.069, 16.002], [1.108, 8.113, 15.005], [0.124, 9.094, 17.505], [7.869, 6.257, 12.651], [7.092, 2.493, 14.765], [2.408, 1.597, 16.945], [3.013, 4.395, 13.314]]}, "structure_after_r2SCAN": {"cell_angstrom": [10.5, 10.5, 29.0], "elements": "O O O O O O Si Si Si O O O Si O Si Si Si Si O O O O O Si O O O Si O O Si O O O Si O O O Si O O Si O O O O O Si Si O Si O O O O O Si O O Si O Si O Si Si Si O O Si O O O O Hf Hf O Hf Hf O O Hf O O O Hf O O O O O O O Hf O Hf O O O O O Hf Hf O O O Hf Hf Hf O Hf O Hf O O O Hf O Hf O O O O O Hf O O O O O Hf O O Hf O Hf O O O Hf O O Hf Hf O O O O Ge O O Be Be Be Ge Be O O Ge O O O O Ge O", "tags": "11001100000011010001100001110101101101101100000100001011100001010101011112222112122221212122212121222122211211112112121221211112221211111111221211111111111111111111", "positions_angstrom": [[0.052, 6.359, 12.784], [3.382, 5.463, 11.009], [2.245, 6.961, 6.282], [9.739, 0.756, 5.496], [0.409, 0.923, 11.485], [7.03, 10.06, 10.59], [4.377, 3.445, 7.064], [8.325, 4.834, 6.844], [2.793, 5.748, 7.211], [3.972, 4.904, 6.431], [1.731, 2.239, 9.134], [9.006, 8.667, 5.823], [4.19, 0.665, 12.164], [3.762, 9.665, 12.76], [6.05, 4.673, 9.072], [7.655, 9.577, 12.037], [5.438, 9.182, 6.9], [8.047, 7.608, 6.62], [8.058, 1.578, 7.266], [3.021, 1.711, 12.247], [3.62, 7.983, 10.7], [2.16, 9.079, 8.033], [0.265, 2.458, 7.072], [9.608, 6.411, 8.855], [4.755, 3.789, 8.624], [7.19, 3.996, 10.041], [2.726, 7.063, 12.981], [0.21, 9.82, 11.54], [3.973, 8.956, 6.225], [9.602, 2.567, 10.015], [6.451, 1.424, 7.144], [7.594, 2.335, 11.913], [3.955, 9.191, 17.627], [10.213, 9.863, 7.703], [9.274, 5.93, 11.959], [1.182, 3.338, 11.553], [1.187, 9.284, 5.625], [5.556, 6.079, 9.735], [7.01, 1.6, 13.258], [9.506, 5.06, 7.957], [9.334, 6.354, 10.411], [3.594, 5.618, 12.627], [5.422, 9.258, 8.543], [1.712, 4.614, 7.682], [3.032, 2.526, 6.95], [6.487, 8.022, 6.494], [5.645, 2.652, 6.432], [3.999, 6.54, 9.975], [9.346, 2.083, 6.406], [3.34, 6.514, 8.523], [2.411, 8.58, 6.497], [6.914, 4.845, 7.691], [6.664, 8.432, 12.617], [8.411, 7.38, 8.229], [0.72, 9.501, 10.084], [9.25, 9.19, 11.804], [0.672, 2.213, 10.468], [0.404, 7.352, 8.626], [8.251, 6.157, 5.907], [1.647, 2.975, 7.705], [6.047, 0.08, 6.34], [2.943, 8.47, 12.097], [5.942, 1.275, 8.677], [8.355, 3.243, 10.868], [10.173, 9.781, 6.082], [5.749, 10.449, 9.63], [8.738, 3.546, 5.922], [4.527, 0.312, 10.604], [0.667, 8.96, 8.647], [5.464, 1.204, 12.963], [1.324, 8.878, 12.355], [7.798, 0.186, 13.186], [5.494, 8.921, 19.666], [2.074, 3.913, 21.766], [9.071, 3.906, 21.772], [0.322, -0.229, 21.474], [0.328, 6.496, 22.867], [7.136, 7.84, 19.084], [4.185, 7.084, 15.625], [7.325, 5.022, 21.487], [9.049, 10.06, 17.21], [7.325, -0.228, 21.481], [5.577, 5.352, 23.298], [0.307, 2.493, 21.283], [3.824, 1.243, 22.867], [7.562, 6.282, 17.856], [2.072, 0.103, 23.284], [5.862, 3.928, 16.411], [5.571, 2.541, 23.251], [2.069, 9.029, 19.671], [2.082, 7.796, 23.23], [3.841, 7.745, 21.278], [0.318, 1.244, 22.866], [2.175, 7.182, 17.59], [3.832, 6.498, 22.866], [1.81, 2.481, 15.73], [9.078, 7.793, 23.244], [0.356, 3.705, 17.566], [2.078, 5.356, 23.29], [2.066, 2.543, 23.233], [5.578, 9.158, 21.762], [0.53, 7.821, 19.196], [9.074, 0.098, 23.292], [3.827, -0.228, 21.472], [5.582, 7.794, 23.242], [7.401, 2.186, 19.15], [5.48, 0.03, 18.046], [5.577, 3.907, 21.775], [9.728, 0.869, 15.975], [5.562, 6.002, 16.563], [1.877, 3.623, 19.637], [2.806, 8.361, 16.116], [5.569, 0.098, 23.29], [3.68, 4.67, 17.496], [2.272, 6.356, 19.808], [7.321, 1.244, 22.874], [2.631, -0.175, 15.712], [9.073, 9.157, 21.765], [6.73, 1.553, 17.255], [9.08, 5.351, 23.296], [3.832, 2.494, 21.286], [5.272, 6.807, 18.376], [3.829, 5.02, 21.482], [10.296, 2.707, 15.711], [7.131, 9.343, 17.694], [5.813, 3.595, 19.148], [8.473, 3.403, 16.648], [9.065, 2.541, 23.25], [7.32, 2.491, 21.289], [2.076, 9.162, 21.758], [8.984, 3.659, 19.52], [0.324, 5.019, 21.481], [3.669, 7.792, 19.198], [9.128, 1.057, 18.802], [0.287, 2.354, 19.165], [10.451, 5.98, 18.77], [9.062, 8.618, 19.476], [9.885, 5.978, 16.137], [1.853, 5.109, 18.331], [6.786, 6.624, 15.115], [0.322, 7.744, 21.281], [7.33, 6.498, 22.873], [9.05, 4.987, 17.712], [7.331, 7.742, 21.284], [4.07, 1.695, 17.443], [5.965, 0.925, 19.641], [1.393, 1.077, 18.135], [6.567, 6.886, 13.436], [10.332, 3.318, 13.932], [5.114, 6.064, 12.901], [7.087, 2.76, 16.081], [2.51, 3.093, 12.487], [1.085, 7.292, 13.397], [4.804, 3.332, 17.725], [0.064, 3.728, 12.572], [9.295, 4.28, 11.776], [8.79, 8.742, 15.577], [10.089, 7.663, 15.852], [1.084, 7.797, 14.887], [0.12, 8.703, 17.318], [7.848, 6.101, 12.6], [7.203, 2.376, 14.598], [2.416, 1.216, 16.71], [3.003, 4.318, 13.279]]}, "run_times": ["melt and quench of 2 cells with the learned potential PET-MAD, 64 runs (164 atoms): 3,076 to 6,267 s each on 4 vCPUs (AMD EPYC).", "r²SCAN relaxation, 128 runs (164 atoms): 103 to 547 s each on 16 vCPUs (AMD EPYC, Intel Xeon).", "HSE06 single point, 4 runs (164 atoms): 415 to 1,285 s each on 16 vCPUs (AMD EPYC, Intel Xeon)."]}